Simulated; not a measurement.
{"material": "amorphous SiO₂/largely crystalline HfO₂ with an oxide layer of 75% Ca and 25% Mg", "family": "dipole layers between amorphous silica and largely crystalline hafnia", "design": {"dopant": "Ca", "codopant": "Mg", "share": 25}, "added_cations_1e14_per_cm2": {"Ca": 5.44, "Mg": 1.81}, "method": "Learned potentials made this structure. NEP89 quenched the two films, and PET-MAD relaxed them, and then, with every mass set to 25 u, melted the middle of the stack at 5000 K, held it at 3200 K for 4.5 ps, cooled it to 1400 K in 9 ps and then to 100 K, and relaxed it. r²SCAN at 500 eV (PAW, Γ point, dipole correction) then relaxed it for up to 12 steps, towards 0.12 eV/Å. Atoms tagged 0 stayed where the potentials put them, and those tagged 2 moved as one body. The undoped stacks' and crystalline oxides' values were calculated beforehand in the DFT code, with the same PAW files. A threshold shift is the vacuum step of a blank, which is the same stack with a layer of HfO₂, less this stack's.", "check_against_measurements": "This method missed its check: for six elements, differences between mean shifts were 0.32 V off, where 0.25 was allowed and predicting no change gives 0.44. That supports a large change's direction, and not its size. The other quantities are unchecked. No measured shift was compared for Ca.", "limits": "There is no silicon channel, gate metal or fixed charge, and the layer was put at the interface by hand. The potentials have no explicit long-range electrostatics. PET-MAD's energies favour large dipoles more than r²SCAN's do, so it probably exaggerates differences between layers. The slab's free faces can set its gap. The melt's height is fixed by an assumed volume for each oxide, which the added thickness mostly repeats.", "note": "This is one small glass. Its step scatters from glass to glass by 0.6 to 1.2 V, depending on the layer, so only the mean of many is a prediction. A state's shares are as the DFT code divides it among the atoms, and another division would give other shares.", "zero_of_the_shifts": "The blank only adds HfO₂ to HfO₂, which should shift nothing, yet its vacuum step lies 0.26 ± 0.05 V from that of the stack with no layer, for an unknown cause. So the zero of these shifts is unsure by about that much, and those from the blank were mostly more negative than the measured ones.", "threshold_shift_of_all_cells_V": {"mean": -0.756, "standard_error": 0.079, "cells": 127, "mean_from_the_stack_with_no_layer": -0.495}, "r2SCAN": {"vacuum_step_hafnia_less_silica_eV": -0.223, "slab_gap_eV": 3.691, "highest_filled_state_shares": {"O": 0.95, "Si": 0.0, "Hf": 0.05, "Mg": 0.0, "Ca": 0.0}, "lowest_empty_state_shares": {"O": 0.59, "Si": 0.25, "Hf": 0.01, "Mg": 0.01, "Ca": 0.14}, "threshold_shift_V": -1.635, "largest_force_left_eV_per_angstrom": 0.412, "dopants": {"Ca": {"effective_coordination_number": 5.18, "oxygen_bond_angstrom": 2.399, "share_of_its_oxygens_on_Si": 0.56, "share_of_its_oxygens_on_Hf": 0.56}, "Mg": {"effective_coordination_number": 3.83, "oxygen_bond_angstrom": 2.028, "share_of_its_oxygens_on_Si": 0.5, "share_of_its_oxygens_on_Hf": 0.5}}, "Si_O_Si_bridges": 42, "oxygens_on_one_Si": 13, "O_O_bonds": 0}, "structure_from_the_learned_potentials": {"cell_angstrom": [10.5, 10.5, 29.0], "elements": "O O Si O Si O O O O O Si Si O O O O O O O Si O O Si O O O O O Si O O O O Si O Si O Si O O Si O O O Si O O O Si O Si Si Si Si Si O O O O O O O O O Si Si Si Si O Si O Si Hf O O O Hf Hf O O O O O O Hf Hf O O O O O O O O O O O O O O O Hf Hf O O Hf Hf O O Hf Hf O O O Hf O O Hf Hf Hf O Hf O O O O O Hf O O Hf Hf O Hf O O O O Hf Hf O O Hf Hf Mg Ca Ca O Mg Ca O O Ca O Ca O O O Ca O", "tags": "0001001101111000001110110011010100000101011001001011111111001111100000001122122121212221211112212222221121111222212211221121211222112111121211121111111111111111", "positions_angstrom": [[3.497, 2.172, 6.513], [4.709, 10.22, 8.84], [0.591, 2.062, 8.874], [7.386, 2.568, 9.477], [2.102, 1.363, 6.523], [1.678, 7.81, 5.415], [0.398, 2.583, 10.419], [3.305, 2.072, 10.556], [9.574, 1.588, 8.531], [8.506, 0.713, 10.838], [6.694, 3.934, 9.962], [8.49, 4.59, 12.625], [5.362, 3.688, 10.811], [1.025, 2.388, 5.857], [9.637, 4.157, 6.606], [4.038, 8.484, 6.067], [7.383, 0.137, 8.482], [5.687, 0.768, 6.673], [4.495, 6.812, 11.11], [3.619, 3.697, 11.022], [0.004, 5.542, 10.19], [10.448, 8.305, 9.148], [4.526, 1.108, 9.874], [7.741, 4.391, 11.171], [1.365, 6.654, 7.795], [8.922, 6.267, 8.226], [8.755, 8.784, 12.673], [2.281, 7.519, 10.032], [2.509, 8.99, 6.173], [0.007, 8.564, 14.574], [2.26, 10.498, 5.648], [3.973, 3.641, 12.711], [4.19, 7.248, 8.443], [8.236, 1.189, 9.35], [9.948, 6.637, 5.88], [6.011, 10.142, 7.814], [7.526, 5.428, 6.186], [3.614, 6.542, 9.799], [5.747, 3.474, 6.587], [1.022, 0.245, 15.536], [4.978, 2.168, 7.127], [8.461, 7.232, 10.609], [7.917, 3.686, 13.822], [4.911, 2.234, 8.77], [9.001, 5.64, 6.734], [8.188, 6.154, 13.029], [5.216, 6.1, 6.547], [1.629, 1.094, 8.071], [0.502, 4.167, 10.977], [0.963, 3.523, 8.234], [4.806, 7.317, 12.594], [9.611, 6.792, 9.567], [10.211, 10.195, 14.673], [3.986, 4.634, 13.985], [7.974, 7.551, 12.158], [3.466, 4.933, 9.79], [4.832, 6.048, 13.629], [10.491, 0.532, 13.287], [6.573, 4.87, 8.64], [2.074, 9.091, 7.725], [1.03, 7.298, 16.521], [5.419, 0.674, 11.121], [10.045, 4.117, 12.332], [4.969, 4.037, 15.135], [10.266, 7.208, 15.448], [6.244, 4.941, 7.033], [4.938, 7.596, 7.075], [1.471, 7.997, 8.721], [6.199, 8.6, 7.347], [1.042, 6.544, 6.196], [1.518, 5.007, 5.912], [0.704, 3.779, 6.632], [5.698, 8.323, 17.663], [4.669, 5.159, 19.906], [6.47, 6.594, 21.77], [9.97, 4.071, 21.58], [6.617, 0.814, 19.358], [8.22, 5.479, 22.062], [8.216, 9.358, 23.516], [2.527, 2.78, 16.045], [6.47, 4.07, 21.578], [1.22, 0.265, 20.018], [2.97, 6.594, 21.772], [6.365, 7.88, 12.362], [4.719, 5.48, 22.062], [1.218, 0.231, 22.048], [8.223, 6.919, 23.582], [4.606, 0.524, 15.758], [9.969, 1.351, 21.762], [4.735, 0.244, 19.886], [8.153, 5.195, 19.75], [8.737, 7.124, 16.085], [9.617, 7.728, 18.735], [4.717, 9.359, 23.52], [4.72, 6.918, 23.585], [1.383, 5.38, 19.973], [6.467, 9.322, 21.566], [4.718, 4.105, 23.531], [9.97, 6.597, 21.76], [4.718, 1.663, 23.577], [9.97, 9.325, 21.564], [6.47, 8.069, 23.153], [10.11, 9.645, 19.398], [2.63, 0.394, 17.706], [2.97, 9.32, 21.566], [1.083, 1.542, 17.169], [6.349, 4.416, 19.055], [6.694, 1.983, 16.168], [6.514, 0.352, 13.652], [1.218, 5.479, 22.061], [9.97, 8.067, 23.147], [1.22, 4.105, 23.533], [1.219, 1.663, 23.579], [5.948, 8.384, 15.761], [2.97, 8.068, 23.153], [2.969, 1.346, 21.761], [8.288, 0.009, 19.976], [2.935, 9.838, 19.35], [9.97, 2.813, 23.16], [6.469, 2.812, 23.158], [8.774, 10.494, 15.351], [1.075, 6.707, 18.477], [8.218, 4.105, 23.534], [10.06, 0.573, 18.02], [2.968, 4.07, 21.577], [2.494, 5.327, 17.666], [10.497, 5.717, 14.853], [4.718, 0.23, 22.046], [1.215, 6.918, 23.582], [6.469, 1.346, 21.764], [4.586, 2.437, 16.331], [2.917, 4.15, 19.288], [8.219, 1.663, 23.581], [1.239, 4.654, 16.096], [1.44, 8.445, 19.306], [1.443, 2.885, 18.702], [10.271, 5.189, 17.744], [1.218, 9.358, 23.519], [6.729, 0.066, 15.542], [8.219, 0.233, 22.047], [6.636, 10.08, 17.794], [7.492, 4.59, 17.052], [8.525, 6.203, 17.94], [2.969, 2.812, 23.156], [5.442, 9.84, 12.499], [2.972, 9.469, 15.844], [7.023, 1.905, 12.232], [2.499, 4.92, 14.511], [8.275, 3.149, 15.813], [9.764, 3.393, 19.461], [7.293, 2.628, 19.169], [1.993, 4.136, 11.541], [1.079, 2.461, 13.756], [6.472, 6.602, 18.2], [10.07, 9.882, 11.462], [4.049, 8.611, 13.116], [10.434, 3.017, 15.913], [3.796, 8.506, 17.99], [6.776, 6.014, 15.173], [4.655, 3.185, 18.222]]}, "structure_after_r2SCAN": {"cell_angstrom": [10.5, 10.5, 29.0], "elements": "O O Si O Si O O O O O Si Si O O O O O O O Si O O Si O O O O O Si O O O O Si O Si O Si O O Si O O O Si O O O Si O Si Si Si Si Si O O O O O O O O O Si Si Si Si O Si O Si Hf O O O Hf Hf O O O O O O Hf Hf O O O O O O O O O O O O O O O Hf Hf O O Hf Hf O O Hf Hf O O O Hf O O Hf Hf Hf O Hf O O O O O Hf O O Hf Hf O Hf O O O O Hf Hf O O Hf Hf Mg Ca Ca O Mg Ca O O Ca O Ca O O O Ca O", "tags": "0001001101111000001110110011010100000101011001001011111111001111100000001122122121212221211112212222221121111222212211221121211222112111121211121111111111111111", "positions_angstrom": [[3.497, 2.172, 6.513], [4.709, 10.22, 8.84], [0.591, 2.062, 8.874], [7.41, 2.578, 9.46], [2.102, 1.363, 6.523], [1.678, 7.81, 5.415], [0.453, 2.604, 10.407], [3.403, 2.085, 10.625], [9.574, 1.588, 8.531], [8.549, 0.709, 10.821], [6.771, 3.96, 9.961], [8.634, 4.629, 12.594], [5.461, 3.691, 10.828], [1.025, 2.388, 5.857], [9.637, 4.157, 6.606], [4.038, 8.484, 6.067], [7.383, 0.137, 8.482], [5.687, 0.768, 6.673], [4.583, 7.009, 11.105], [3.734, 3.725, 11.052], [0.121, 5.55, 10.12], [10.448, 8.305, 9.148], [4.592, 1.111, 9.901], [7.844, 4.382, 11.16], [1.365, 6.654, 7.795], [8.922, 6.267, 8.226], [9.106, 8.729, 12.58], [2.303, 7.544, 10.03], [2.509, 8.99, 6.173], [0.582, 9.009, 14.168], [2.26, 10.498, 5.648], [4.087, 3.702, 12.74], [4.19, 7.248, 8.443], [8.236, 1.189, 9.35], [9.948, 6.637, 5.88], [6.011, 10.142, 7.814], [7.526, 5.428, 6.186], [3.672, 6.617, 9.85], [5.747, 3.474, 6.587], [1.626, 0.644, 15.252], [4.978, 2.168, 7.127], [8.502, 7.154, 10.564], [8.142, 3.714, 13.809], [4.911, 2.234, 8.77], [9.001, 5.64, 6.734], [8.336, 6.19, 12.994], [5.216, 6.1, 6.547], [1.629, 1.094, 8.071], [0.602, 4.19, 10.943], [0.963, 3.523, 8.234], [5.11, 7.396, 12.558], [9.67, 6.777, 9.54], [10.77, 10.611, 14.454], [4.462, 4.748, 13.941], [8.19, 7.584, 12.104], [3.583, 5.005, 9.894], [5.411, 6.042, 13.416], [10.933, 0.908, 13.048], [6.573, 4.87, 8.64], [2.074, 9.091, 7.725], [1.633, 8.009, 16.172], [5.524, 0.691, 11.126], [10.183, 4.234, 12.292], [5.476, 4.076, 15.015], [10.886, 7.681, 15.115], [6.244, 4.941, 7.033], [4.938, 7.596, 7.075], [1.471, 7.997, 8.721], [6.199, 8.6, 7.347], [1.042, 6.544, 6.196], [1.518, 5.007, 5.912], [0.704, 3.779, 6.632], [6.139, 8.524, 17.394], [5.324, 5.799, 19.48], [7.144, 7.24, 21.338], [10.644, 4.717, 21.148], [7.301, 1.322, 18.672], [8.894, 6.125, 21.63], [8.89, 10.004, 23.084], [3.038, 3.101, 15.606], [7.144, 4.716, 21.146], [1.874, 0.916, 19.523], [3.644, 7.24, 21.339], [6.609, 8.038, 12.213], [5.393, 6.126, 21.63], [1.892, 0.877, 21.616], [8.897, 7.565, 23.15], [5.206, 0.734, 15.395], [10.643, 1.997, 21.33], [5.45, 0.795, 19.41], [8.801, 5.806, 19.405], [9.361, 7.61, 15.751], [10.267, 8.235, 18.384], [5.391, 10.005, 23.088], [5.394, 7.564, 23.153], [2.075, 6.009, 19.569], [7.141, 9.968, 21.134], [5.392, 4.751, 23.099], [10.644, 7.243, 21.328], [5.392, 2.309, 23.144], [10.644, 9.971, 21.132], [7.144, 8.715, 22.72], [10.708, 10.147, 19.024], [3.51, 1.174, 17.361], [3.644, 9.966, 21.134], [1.674, 1.986, 16.913], [7.043, 4.85, 18.786], [7.222, 1.954, 16.521], [7.054, 0.411, 13.502], [1.893, 6.125, 21.629], [10.644, 8.713, 22.715], [1.894, 4.751, 23.101], [1.893, 2.309, 23.146], [6.38, 8.636, 15.495], [3.644, 8.714, 22.721], [3.643, 1.992, 21.328], [8.932, 0.601, 19.53], [3.594, 10.436, 18.983], [10.644, 3.459, 22.728], [7.143, 3.458, 22.726], [9.333, 10.891, 15.145], [1.791, 7.335, 18.096], [8.892, 4.751, 23.102], [10.629, 0.984, 17.579], [3.642, 4.716, 21.145], [3.167, 5.908, 17.28], [11.173, 6.164, 14.639], [5.392, 0.876, 21.614], [1.889, 7.564, 23.15], [7.143, 1.992, 21.332], [4.914, 2.501, 16.267], [3.61, 4.751, 18.915], [8.893, 2.309, 23.148], [1.793, 5.0, 15.909], [2.056, 9.048, 19.026], [2.05, 3.566, 18.174], [10.959, 5.781, 17.414], [1.892, 10.004, 23.086], [7.274, 0.149, 15.398], [8.893, 0.879, 21.615], [7.331, 10.04, 17.568], [8.295, 4.86, 16.809], [9.197, 6.71, 17.586], [3.643, 3.458, 22.724], [5.787, 9.915, 12.547], [3.474, 9.609, 15.389], [7.173, 2.026, 12.168], [3.128, 5.448, 14.454], [8.818, 3.226, 15.77], [10.37, 3.948, 19.092], [8.058, 3.144, 18.926], [2.085, 4.11, 11.55], [1.737, 2.67, 13.567], [7.054, 6.802, 17.616], [10.276, 10.059, 11.464], [4.38, 8.652, 13.219], [10.972, 3.353, 15.736], [4.24, 8.964, 17.652], [7.211, 6.052, 15.151], [5.252, 3.627, 18.006]]}, "run_times": ["melt and quench of 2 cells with the learned potential PET-MAD, 64 runs (160 atoms): 1,933 to 5,438 s each on 4 vCPUs (AMD EPYC, Intel Xeon).", "r²SCAN relaxation, 127 runs (160 atoms): 93 to 488 s each on 16 vCPUs (AMD EPYC, Intel Xeon).", "HSE06 single point, 4 runs (160 atoms): 426 to 916 s each on 16 vCPUs (AMD EPYC, Intel Xeon)."]}